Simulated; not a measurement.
{"step": "H2O* + Cl* → HCl* + OH*", "face": "Al₃Ti(110)", "about": "Part of a network of reactions for the thermal atomic layer deposition of Al3Ti on itself. The slab was cut from the crystal at rev-vdW-DF2's lattice (a = 3.833, c = 8.610 Å), and is 8.1 Å thick, with its lowest 57% of atoms held and Al outermost. In rev-vdW-DF2 it had the lowest surface energy of 23 endings of 9 low-index faces that aren't polar, each in its smallest cell, at chemical potentials midway between those of the film's equilibria with its two neighbouring solids. In rev-vdW-DF2's tests of this slab with Cl, CO and an adatom, a finer k-mesh than the energies' moved an energy of adsorption by up to 0.03 eV (1.9%), a wider cell (where the site was the same) by 0.007 eV (0.5%), and more held layers by 0.07 eV (4.5%), where the percentages are of those energies' mean size.", "method": "Plane-wave PAW DFT in our DFT code. rev-vdW-DF2 made the structures and vibrations, from starts that learned potentials proposed, and r²SCAN+rVV10, optB88-vdW and RPBE are single points on those structures. optB88-vdW is close kin to rev-vdW-DF2, so their agreement shows little, and RPBE has no dispersion, so it binds large fragments too weakly. A star marks what is adsorbed. Each fragment is alone in its cell on a clean face, where a film that grows is crowded and rough. Energies are electronic, with no zero-point energy unless they say so. The slab is Al66Ti18, with its lowest 48 atoms held, in a cell of 1.40 nm² by 25 Å, with a dipole correction. Its k-mesh is 2×2 shifted for structures and 3×3 shifted for energies, which are extrapolated from a Gaussian smearing of 0.2 eV. Each energy had a search for lower electronic states. rev-vdW-DF2's also tested for a magnet, and the other methods have spin only where it found one. Wavenumbers are with the slab held still, so by the reduced mass the stretch of a bond to one of its atoms is too low, by up to about half where that atom is much the lighter. Reactants and products are each at their lowest found, and apart, from runs that aren't among those timed here. Atoms count as bonded within 1.22 times the sum of their covalent radii plus 0.1 Å, and hollows of different stacking aren't told apart.", "search": "The learned potential PET-MAD began 18 scans and 40 guesses with the bonds half made, and refined the lowest, which it also tried at 24 other places. Another learned potential climbed from 32 copies of the lowest tops. DFT tried 3 of the lowest paths, and a lower one may exist. Moves between sites and conformers are taken to be faster than the step. One calculator jumped between all these structures, which is the likely cause of any warning on its trajectory's energy.", "known_errors": ["Against 15 barriers of small molecules on Ru, Rh, Ir and NiAl, derived from measurements (three are those of functionals that match molecular beams, one of them RPBE), the mean absolute error was 0.41 eV (46% of the mean size) in rev-vdW-DF2, 0.50 (55%) in r²SCAN+rVV10, 0.35 (39%) in optB88-vdW and 0.16 (18%) in RPBE. On average rev-vdW-DF2 put the 7 from the gas 0.56 eV (77%) too low, the 5 splittings on the surface 0.29 eV (31%) too low and the 3 recombinations 0.28 eV (22%) too high. In rev-vdW-DF2, 29 differences between them of over 0.2 eV (0.87 on average) were 58% off, and 86% had the right sign. So rev-vdW-DF2 missed our pass mark (0.2 eV and 25%, with differences under 50% off and 85% right in sign). RPBE met it. Trends between faces are barely tested. No measured case had a halogen, a precursor or a large ligand, or was on Mo or a silicide.", "A random 162 steps were searched again on PET-MAD alone, about three times as hard and from another seed. In rev-vdW-DF2 its top was over 0.1 eV lower (about 14% of a typical barrier) in 24, and that much higher in 11. Only 10 of the lower ones were converged saddles that lead to the products, and those were at most 0.5 eV lower.", "As a test of the program alone, VASP made r²SCAN+rVV10 single points on the same structures for 1099 steps of smaller fragments without spin. Its barriers differed from our DFT code's by a mean 0.004 eV (0.6% of their mean size), and by at most 0.03."], "outcome": "The top is a saddle that was converged on DFT's forces, with a negative curvature along its mode. DFT relaxations from its two sides gave the structures before and after it. Those could stop at 0.05 eV/Å, so either may be a shelf and no true minimum.", "top_above_the_reactants_eV": {"rev-vdW-DF2": 0.52, "r²SCAN+rVV10": 0.65, "optB88-vdW": 0.51, "RPBE": 0.63, "range": "0.14 eV, 24% of their mean size (0.14 eV without RPBE)"}, "reaction_energy_eV": {"rev-vdW-DF2": 0.4, "r²SCAN+rVV10": 0.46, "optB88-vdW": 0.37, "RPBE": 0.39, "range": "0.09 eV, 22% of their mean size (0.09 eV without RPBE)", "signs": "agree"}, "rates": {"about": "By transition-state theory, at kT/h over the highest in free energy of the top and the two sides, with no tunnelling, diffusion or count of equivalent paths. Where two fragments meet, a constant is per site, and is to be multiplied by both coverages. The adsorbate's atoms vibrate harmonically on a rigid slab, with imaginary modes and those under 50 cm⁻¹ raised to that, which understates the entropy of what is loosely bound.", "°C": [200, 300, 400], "forward": {"rev-vdW-DF2_zero_point_change_to_the_top_eV": -0.12, "rev-vdW-DF2_prefactor_over_the_top_at_300_°C_per_s": "6.8e+11", "log10_rate_constant_per_s": {"rev-vdW-DF2": [7.7, 8.4, 8.9], "r²SCAN+rVV10": [6.3, 7.2, 7.9], "optB88-vdW": [7.7, 8.4, 8.9], "RPBE": [6.5, 7.4, 8.0], "range": [1.4, 1.2, 1.0], "range_without_RPBE": [1.4, 1.2, 1.0]}}, "backward": {"rev-vdW-DF2_zero_point_change_to_the_top_eV": -0.01, "rev-vdW-DF2_prefactor_over_the_top_at_300_°C_per_s": "3.0e+11", "log10_rate_constant_per_s": {"rev-vdW-DF2": [10.4, 10.5, 10.6], "r²SCAN+rVV10": [9.6, 9.9, 10.1], "optB88-vdW": [10.1, 10.3, 10.4], "RPBE": [9.1, 9.5, 9.7], "range": [1.3, 1.0, 0.9], "range_without_RPBE": [0.8, 0.6, 0.5]}}}, "in_rev-vdW-DF2": {"apart": {"H2O*": "O to 1 Al", "Cl*": "Cl to 2 Al", "HCl*": "no bond to the slab", "OH*": "O to 2 Al"}, "along_the_path": {"before": {"eV_against_the_top_on_the_structures_mesh": -0.7, "parting_O1–H2_Å": 1.01, "forming_H2–Cl4_Å": 2.11, "bonded": "O to 1 Al; Cl to 1 Al"}, "top": {"eV_against_the_top_on_the_structures_mesh": 0.0, "parting_O1–H2_Å": 1.38, "forming_H2–Cl4_Å": 1.47, "bonded": "O to 2 Al; Cl to 1 Al"}, "after": {"eV_against_the_top_on_the_structures_mesh": -0.12, "parting_O1–H2_Å": 1.89, "forming_H2–Cl4_Å": 1.31, "bonded": "O to 2 Al"}}, "at_the_top": {"bonds_to_the_slab_Å": {"O1–Al(s)": [2.0, 2.17], "Cl4–Al(s)": [2.79]}, "own_bonds_Å": {"O1–H3": 0.98, "H2–Cl4": 1.47}, "bader_charge_e": -0.97, "bader_charges_e": {"O1": -1.41, "H2": 0.47, "H3": 0.56, "Cl4": -0.59}, "work_function_eV": {"clean": 4.3, "with_it": 4.23}, "largest_move_of_a_slab_atom_Å": 0.13, "wavenumbers_cm-1": "305i 42 103 109 165 302 624 674 903 944 1148 3565", "structure_Å": "O1 0.00 0.00 1.54; H2 -0.22 1.26 2.04; H3 0.00 -0.64 2.28; Cl4 -0.51 2.62 2.54; Al(s) 1.51 -0.40 0.03; Al(s) -1.25 -0.40 0.03; Al(s) -1.20 3.76 0.09"}}, "notes_on_the_results": {"doubts": ["The minimum just before the top, with the reactants side by side, lies 0.19 eV below them apart, so the barrier from there is that much higher."]}, "run_times": ["a search for a fragment's poses with the learned potential PET-MAD (87 atoms): 141 s on 16 vCPUs (AMD EPYC).", "a search for a step's saddles with the learned potential PET-MAD (88 atoms): 1,385 s on 16 vCPUs (Intel Xeon).", "rev-vdW-DF2 search for a saddle and its ends in our DFT code, with the learned potential PET-MAD choosing the steps (88 atoms): 581 s on 16 vCPUs (AMD EPYC).", "rev-vdW-DF2 relaxation of a slab in our DFT code (84 atoms): 22 s on 16 vCPUs (AMD EPYC).", "rev-vdW-DF2 single point on a slab in our DFT code, with a search for lower electronic states, 3 runs (84 to 88 atoms): 16 to 228 s each on 16 vCPUs (AMD EPYC).", "r²SCAN+rVV10 single point on a slab in our DFT code, with a search for lower electronic states, 2 runs (84 to 88 atoms): 87 to 254 s each on 16 vCPUs (AMD EPYC, Intel Xeon).", "optB88-vdW single point on a slab in our DFT code, with a search for lower electronic states, 2 runs (84 to 88 atoms): 23 to 38 s each on 16 vCPUs (AMD EPYC).", "RPBE single point on a slab in our DFT code, with a search for lower electronic states, 2 runs (84 to 88 atoms): 21 to 23 s each on 16 vCPUs (AMD EPYC).", "searches for saddles and their ends with a learned potential, and not DFT (88 atoms): 14 s on one shared H100.", "rev-vdW-DF2 force constants of an adsorbate by finite differences in our DFT code (88 atoms): 224 s on 16 vCPUs (AMD EPYC)."]}